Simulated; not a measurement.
{"property": "adsorption energy", "adsorbate": "SiMe4", "adsorbate_name": "tetramethylsilane", "adsorbate_formula": "C4H12Si", "surface": "bare bixbyite Y₂O₃(111)", "series": ["Adsorption of trimethylsilyl compounds, Me3SiX, on bare bixbyite Y₂O₃(111), changing the group X", "Adsorption of the methylchlorosilanes on bare bixbyite Y₂O₃(111), changing the number of Cl", "Adsorption of the methylsilanes on bare bixbyite Y₂O₃(111), changing the number of methyl groups", "Adsorption of the compounds SiX4 on bare bixbyite Y₂O₃(111), changing the ligands", "Adsorption of SiMe4 on bare oxides, changing the oxide", "Adsorption of SiMe4 on bixbyite Y₂O₃(111), changing how the surface is ended"], "definition": "The energy of the slab with one adsorbate, less those of the relaxed clean slab and the free adsorbate, so that a negative one means binding. It has no zero-point, thermal or spin–orbit term.", "method": "Plane-wave PAW DFT, with a dipole correction and Gaussian smearing of 0.01 eV, extrapolated to none. r²SCAN+rVV10 relaxed the slabs at a cutoff of 570 eV with the Γ point. rev-vdW-DF2, RPBE-D3, HSE06-D3 and ωB97M-V are self-consistent single points on those structures, at 510 eV (570 for ωB97M-V). D3 is the dftd3 library's, with zero damping for RPBE and Becke–Johnson damping for HSE06. The free adsorbate is in a box, at Γ, relaxed from a conformer that the learned potential OrbMol chose. The DFT code's cutoffs are the middle of a smooth edge, and its single points have its search for lower electronic states. The slab's runs have no spin, and that with the adsorbate was tested for a magnetic state.", "slab": "The slab was cut from the bulk crystal, with 3 trilayers, of which the lowest is held. Its back is bare and relaxed. Its cell has 72 O and 48 Y, and one adsorbate on one side, which is 0.52 per nm².", "search": "The learned potential PET-MAD with D3 and another learned potential proposed poses from 240 starts and 48 further moves. DFT took a few steps in 10 trials, and went on to relax 4. The search was for the whole molecule, and didn't look for its reactions, whose products may lie much lower. Starts were put in contact, so a barrier may lie between the gas and a structure here.", "known_errors": "Against 25 measured energies of small molecules on bare MgO, TiO₂ and ZnO, r²SCAN+rVV10 passed our check. It missed them by 0.12 eV on average (20% of their mean), always binding too strongly, and changes between like cases by 0.08 eV (23%). The other methods' errors in the energies were 9% in rev-vdW-DF2, 17% in RPBE-D3, 24% in HSE06-D3 and 19% in ωB97M-V. None of those adsorbates had Si, so this case counts as unchecked. In 76 adsorptions of molecules on silicon and, less often, its oxide and nitride, mostly weak ones, the mean differences from our values corrected to CCSD(T) were 8% (0.05 eV) for r²SCAN+rVV10, 10% for rev-vdW-DF2, 12% for ωB97M-V, 15% for RPBE-D3 and 17% for HSE06-D3. In 70 random cases, two searches that were at least as thorough as this one differed by over 0.05 eV in five (by up to 1.2 eV, or about 50%), and in a sixth only one of them found a minimum with the molecule whole. So a lower structure is missed in a few per cent or more. In 25 cases, 1.3 to 2 times the area moved the energy by 0.02 eV on average (1%), and 0.19 at most. In 27 cases on nine crystalline faces, a slab half as thick again moved it by 0.01 eV on average (1%) and 0.08 at most, but on rutile TiO₂(110) the thickness moved it by up to 0.3 eV (12%).", "adsorption_energy_eV": {"r²SCAN+rVV10": -0.8, "rev-vdW-DF2": -0.64, "RPBE-D3": -0.76, "HSE06-D3": -0.98, "ωB97M-V": -0.84}, "agreement": "The 5 functionals agree on the sign. They span 0.34 eV, or 42% of r²SCAN+rVV10's value.", "log10_of_the_desorption_rate_per_s": {"about": "Only an estimate, which takes the binding energy for the barrier. Its prefactor of 1e16 per second is assumed, and could be off by two or three powers of ten. Each 0.1 eV of error in the energy is about another, and r²SCAN+rVV10 mostly binds too strongly, so the true rate is probably higher, and may lie outside the range. A reaction may come first.", "150 °C": {"r²SCAN+rVV10": 6, "range_over_the_functionals": [4, 8]}, "300 °C": {"r²SCAN+rVV10": 9, "range_over_the_functionals": [7, 10]}}, "in_r²SCAN+rVV10": {"geometry": {"about": "A bond here is a distance within 0.4 Å of the sum of two covalent radii, or 0.3 Å with H.", "binding": "1 of its C is bonded to 1 Y of the surface.", "bonds_to_the_surface": {"adsorbate C (which had bonds to 3 H and 1 Si) to surface Y (which had bonds to 5 O)": {"ang": [3.02], "bond_index_ICOBI": [0.07]}}, "height_of_its_lowest_C_over_the_outermost_O_ang": 1.39, "its_most_changed_bonds_free_and_adsorbed_ang": {"Si–C": [[1.872, 1.885], [1.873, 1.884], [1.873, 1.863], [1.873, 1.866]]}, "largest_move_in_the_slab_but_for_H_ang": {"O": 0.03}, "shortest_distance_to_its_periodic_images_ang": 10.28}, "parts_of_the_energy_eV": {"straining_the_slab": 0.02, "straining_the_adsorbate": 0.03, "joining_the_two_in_those_shapes": -0.85}, "rVV10's_term_within_the_whole_eV": -0.37, "bader_charges_e": {"net_on_the_adsorbate's_atoms": -0.04, "at_its_closest_bonds_before_and_after": {"adsorbate C (which had bonds to 3 H and 1 Si)": [-0.72, -0.78], "surface Y (which had bonds to 5 O)": [2.18, 2.19]}}, "dipole_of_the_free_adsorbate_debye": 0.0, "shift_of_the_vacuum_level_on_adsorption_eV": -0.29, "other_relaxed_structures": [{"binding": "Its H is near enough to the surface's Y for a long or partial bond.", "closest_bonds": ["adsorbate H (which had bonds to 1 C) to surface Y (which had bonds to 5 O), 2.63 Å"], "energy_from_the_same_zero_eV": -0.74}], "structure": {"about": "In Å, from the slab's nearest atom, with z along the outward normal.", "cell_ang": [[14.966, 0.0, 0.0], [-7.483, 12.961, 0.0], [0.0, 0.0, 29.0]], "adsorbate": ["Si 3.34 -1.17 2.99", "C 3.18 -2.88 2.21", "H 2.50 -2.84 1.35", "H 2.75 -3.60 2.91", "H 4.15 -3.29 1.90", "C 1.65 -0.40 3.15", "H 1.02 -0.98 3.82", "H 1.72 0.61 3.57", "H 1.12 -0.32 2.19", "C 4.21 -1.31 4.64", "H 3.63 -1.91 5.34", "H 4.35 -0.32 5.09", "H 5.19 -1.77 4.53", "C 4.40 -0.13 1.83", "H 3.99 -0.19 0.81", "H 5.44 -0.50 1.81", "H 4.41 0.92 2.14"], "nearest_atoms_of_the_slab": ["O 0.00 0.00 0.00", "O 7.64 -0.20 0.45", "O 5.98 -3.52 0.01", "Y 6.04 1.01 -0.43", "O 3.96 1.60 -1.22", "Y 4.15 -2.59 -0.80", "O 2.29 -1.37 -0.95", "Y 1.88 0.92 -0.60", "O 5.60 -1.00 -1.36", "O 3.64 -4.82 -0.94", "Y 0.11 -2.04 -0.82", "O 5.86 3.16 0.14", "Y 7.58 -2.13 -0.60", "O 0.00 -4.26 -0.92", "Y 1.66 -5.82 -0.81", "Y 5.83 -5.59 -0.60", "Y 3.86 3.83 -0.38"]}}, "orbital_levels_from_the_vacuum_eV": {"about": "A thin slab's edges differ from a thick crystal's, and may be those of either face. An empty level within 1.2 eV of the vacuum is left out.", "r²SCAN+rVV10": {"clean_slab_over_the_whole_zone": {"highest_filled": -5.7, "lowest_empty": -2.19}, "free_adsorbate": {"highest_filled": -7.26}, "with_the_adsorbate_on_the_mesh": {"highest_filled": -5.42, "lowest_empty": -1.88, "shares_of_those_on_the_adsorbate": [0.0, 0.05]}}, "HSE06": {"clean_slab_over_the_whole_zone": {"highest_filled": -6.37, "lowest_empty": -1.99}, "free_adsorbate": {"highest_filled": -7.92}, "with_the_adsorbate_on_the_mesh": {"highest_filled": -6.1, "lowest_empty": -1.68, "shares_of_those_on_the_adsorbate": [0.0, 0.05]}}}, "runs_below": "They are those on the slab with its adsorbate, and any that ran out of memory. The references' had like inputs, and are left out with their warnings. The first steps were stopped after six on purpose, which the DFT code can call a failure.", "run_times": ["relaxations with a learned potential, and not DFT (137 atoms): 46 s on one shared H100.", "search for poses with the learned potential PET-MAD-S 1.6.0 and D3 (137 atoms): 2,312 s on 16 vCPUs (AMD EPYC).", "r²SCAN+rVV10 first steps from several poses in the DFT code, 3 runs (137 atoms): 263 to 1,268 s each on 8 vCPUs (AMD EPYC, Intel Xeon).", "r²SCAN+rVV10 relaxation, 4 runs (137 atoms): 55 to 893 s each on 8 vCPUs (AMD EPYC, Intel Xeon).", "r²SCAN+rVV10 single point, 2 runs (137 atoms): 158 to 644 s each on 16 vCPUs (AMD EPYC, Intel Xeon).", "rev-vdW-DF2 and RPBE single points (137 atoms): 148 s on 8 vCPUs (Intel Xeon).", "HSE06 single point (137 atoms): 898 s on 8 vCPUs (AMD EPYC).", "run in the DFT code that needed more memory: 539 s on 8 vCPUs (Intel Xeon).", "ωB97M-V single point (137 atoms): 2,551 s on 16 vCPUs (AMD EPYC)."]}